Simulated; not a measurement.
{"formula": "CaLaAuTe3", "space_group": "P2_1/m", "property": "Bader charges", "method": {"name": "r²SCAN+rVV10, with Bader's analysis of the density", "program": "our DFT code", "known_error": "In our tests on over 100 crystals, our DFT code's and VASP's mean charges of an element differed by 0.01 e in the median, and by about 0.3 e at most, in perchlorates, where our DFT code's match a calculation with all the electrons."}, "notes": ["Sites are numbered by element in the order of the structure's list, and are given only where an element's atoms differ by 0.05 e or more.", "A Bader charge is not an oxidation state: in a salt it's usually smaller, and in an alloy it also counts how the atoms share the space.", "Our own script averages the atoms' charges, and gives any maximum of the density on a bond between two like atoms of a non-metal or metalloid to those atoms.", "The values leave out spin–orbit coupling.", "The remaining notes are on the crystal's structure and ground state.", "Without spin–orbit coupling, a narrow gap in r²SCAN+rVV10 of a compound of Sb, Te, Hg or Tl can be too wide as well as too narrow."], "values": {"mean_charges_e": {"Ca": 1.49, "La": 1.72, "Au": -0.37, "Te": -0.94}, "charges_of_unlike_sites_e": {"Te1": -0.94, "Te2": -1.27, "Te3": -0.62}, "mean_basin_volumes_Å3": {"Ca": 15.3, "La": 22.6, "Au": 24.8, "Te": 42.3}}, "structure": {"cell": {"a": 8.676, "b": 4.357, "c": 10.254, "beta": 101.86}, "sites": [["Ca", "2e", 0.2036, 0.25, 0.2774], ["La", "2e", 0.6841, 0.25, 0.1733], ["Au", "2e", 0.0914, 0.25, 0.5837], ["Te", "2e", 0.0553, 0.25, 0.8472], ["Te", "2e", 0.5902, 0.25, 0.8459], ["Te", "2e", 0.7304, 0.25, 0.4863]], "relaxed_in": "r²SCAN+rVV10", "starting_structure": "a calculated one from the Open Quantum Materials Database"}, "ground_state": {"method": "r²SCAN+rVV10", "program": "our DFT code", "energy_above_hull_meV_per_atom": 96, "magnetic_order": "none"}, "run_times": {"this_property": ["Our DFT code, r²SCAN+rVV10 single point with Bader charges (12 atoms, 100 k-points): 16 s on 16 vCPUs (AMD EPYC)."]}}